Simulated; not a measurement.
{"formula": "Mo6GaGe", "space_group": "Pm-3", "property": "optical response and colour of a metal", "method": {"name": "r²SCAN", "program": "dft", "known_error": "In our tests on 21 metals, its reflectance near 633 nm missed the measured one by 4 percentage points in the median, but by 19 to 28 in copper, TiN and AuAl₂, and in an earlier test by 38 in VN."}, "notes": ["The spectrum is that of independent particles, without local fields or spin–orbit coupling. The free electrons' damping isn't calculated, but taken as 0.1 eV. The transitions between bands are smeared by 0.1 eV, and their lifetimes, which would smooth peaks and dips, are left out.", "A reflectance is a flat surface's at normal incidence, and the colour is that of its mirror reflection in daylight. They and ε are means over polarisations. The film is free-standing and has that mean ε, and the sunlight is AM1.5G. The sphere is far smaller than the wavelength, and a value for a range is a mean over photon energy.", "The lowest plasmon is taken as the first energy at which ε₁ rises through zero with an ε₂ under 2, or under 5 if that zero is sharp. The strongest peak of energy loss can lie far higher. Over 8 eV ε₁ often grazes zero, so the plasmon can be many eV wide, and another zero could have counted. Its energy hasn't been tested against measurement."], "values": {"unscreened_plasma_energy_of_free_electrons_eV": 5.14, "lowest_plasmon_eV": 22.53, "interband_onset_eV": null, "reflectance_percent": {"450 nm": 59, "550 nm": 59, "633 nm": 59, "650 nm": 59}, "permittivity_at_633_nm": {"ε1": 6.2, "ε2": 33}, "interband_ε2": {"0.5 eV": 74, "0.75 eV": 52, "1 eV": 40, "1.25 eV": 30, "1.5 eV": 36, "2 eV": 33, "3 eV": 25, "5 eV": 12}, "colour_CIELAB": {"L*": 81, "a*": -1, "b*": 0, "C*": 1}, "sunlight_absorbed_by_an_opaque_piece_percent": 38, "daylight_through_a_10_nm_film_percent": 12, "absorption_of_a_small_sphere_in_water_um2_per_um3": {"400 to 700 nm": 8.5, "700 to 1350 nm": 3.7}, "mean_interband_ε2_from_800_to_2500_nm": 43}, "structure": {"cell": {"a": 4.937}, "sites": [["Mo", "6f", 0.2502, 0, 0.5], ["Ga", "1a", 0, 0, 0], ["Ge", "1b", 0.5, 0.5, 0.5]], "relaxed_in": "r²SCAN", "starting_structure": "a calculated one from the Open Quantum Materials Database"}, "ground_state": {"method": "r²SCAN", "program": "dft", "energy_above_hull_meV_per_atom": 0, "magnetic_order": "none"}, "notes_on_the_results": {"notes": ["The mean ε₁ first rises through zero at 1.16 eV, but with an ε₂ of 31 that is too damped to count as a plasmon. The lowest zero that is sharp, or has little loss, is the plasmon at 22.53 eV.", "The mean ε₂ of the transitions between bands is already over 1 at 0.3 eV, the lowest energy that is looked at, so no onset is given. A clear window, in which it stays under 1 just above the plasmon, is looked for only where the plasmon lies under 5 eV.", "The absorption of a small sphere of it in water has no strong, clear peak between 0.5 and 5 eV, but rises to 42 μm² per μm³ by 5 eV. The sphere's plasmon needs ε₁ near −3.5 and a small ε₂."]}, "run_times": {"this_property": ["r²SCAN single point with independent-particle optics (8 atoms, 500 k-points, 68 empty bands, k·p interpolation between the k-points): 6.8 min on 4 vCPUs (AMD EPYC)."]}}